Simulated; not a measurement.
{"series": "The residual resistivity of Ta (bcc) with defects, about 3 for each 100 of all the crystal's sites", "what_changes": "the defect", "about": "These values are gathered from the members' own records, and the series may have further members that aren't given here. A pair of members is compared in the methods that have both. The methods disagree on it if two put it in opposite orders, each by more than any stated margin, and it's otherwise too close to tell if one is within that margin. Signs are counted likewise. A percentage is null where the mean size is within the margin. Agreement between methods doesn't show that they're right.", "quantities": [{"quantity": "the residual resistivity, in µΩ·cm", "methods_and_checks": [{"for": ["Ag on sites of Ta", "Al on sites of Ta", "Ar on sites of Ta", "Br on sites of Ta", "Cu on sites of Ta", "Ga on sites of Ta", "Ge on sites of Ta", "Hf on sites of Ta", "I on sites of Ta", "In on sites of Ta", "Ir on sites of Ta", "Mg on sites of Ta", "Mo on sites of Ta", "Ni on sites of Ta", "P on sites of Ta", "Pd on sites of Ta", "Re on sites of Ta", "Rh on sites of Ta", "Ru on sites of Ta", "Sb on sites of Ta", "Si on sites of Ta", "Sn on sites of Ta", "Zn on sites of Ta", "Zr on sites of Ta"], "about": "The Kubo–Greenwood formula on plane-wave DFT in VASP, with our own extrapolation from an added scattering rate η to none, in three random supercells of about 200 sites, with their atoms at rest after relaxations by a learned potential and then PBEsol. The cells' scatter leaves a value unsure by several per cent or more, in all the methods alike, so close members' order is unsure. We didn't calculate whether a crystal would hold so much disorder. We compared about 680 of our results with about 3 defects for each 100 sites, in PBEsol, with the dilute limit by another method and program, which they needn't match exactly. In hosts with ample carriers, about 530 defects with no spin gave a median of 0.99 times that limit, with four fifths between 0.78 and 1.22 times, and all between 0.3 and 2.5. Another 70 weak scatterers, whose limit is under 5 µΩ·cm, gave 0.8 to 2.3 times, and 34 that were run with spin 0.2 to 1.9. In semimetals and other hosts with few carriers, 46 gave 0.1 to 3.3 times. That leaves out the cases that we call unresolved and ten whose guests lay in another place, and no larger amount was compared. The functionals share these errors, so their spread is no bound on them. This method narrowly passed its lab check on crystals. r²SCAN (or PBEsol, for three with moments) was off by a factor of 1.32 on average, where our limit for passing is 1.35, against the measured residual resistivities of 21 crystals with 2 to 26% of vacancies or solutes. It gave 0.6 to 1.3 times the measured value, but 3.5 times for one nitride whose perfect crystal is unstable. It put in the right order all ten pairs that differ only in amount, and whose measured values differ by over 20%. None had interstitials or exchanged atoms, and none was of NiAl, TiN, Ru, Mo, Rh or Ir."}, {"for": ["B between the sites", "C between the sites", "F between the sites", "H between the sites", "N between the sites", "O between the sites"], "about": "The Kubo–Greenwood formula on plane-wave DFT in VASP, with our own extrapolation from an added scattering rate η to none, in three random supercells of about 200 sites, with their atoms at rest after relaxations by a learned potential and then PBEsol. That potential alone chose the place between the sites. The cells' scatter leaves a value unsure by several per cent or more, in all the methods alike, so close members' order is unsure. We didn't calculate whether a crystal would hold so much disorder. We compared about 680 of our results with about 3 defects for each 100 sites, in PBEsol, with the dilute limit by another method and program, which they needn't match exactly. In hosts with ample carriers, about 530 defects with no spin gave a median of 0.99 times that limit, with four fifths between 0.78 and 1.22 times, and all between 0.3 and 2.5. Another 70 weak scatterers, whose limit is under 5 µΩ·cm, gave 0.8 to 2.3 times, and 34 that were run with spin 0.2 to 1.9. In semimetals and other hosts with few carriers, 46 gave 0.1 to 3.3 times. That leaves out the cases that we call unresolved and ten whose guests lay in another place, and no larger amount was compared. The functionals share these errors, so their spread is no bound on them. This method narrowly passed its lab check on crystals. r²SCAN (or PBEsol, for three with moments) was off by a factor of 1.32 on average, where our limit for passing is 1.35, against the measured residual resistivities of 21 crystals with 2 to 26% of vacancies or solutes. It gave 0.6 to 1.3 times the measured value, but 3.5 times for one nitride whose perfect crystal is unstable. It put in the right order all ten pairs that differ only in amount, and whose measured values differ by over 20%. None had interstitials or exchanged atoms, and none was of NiAl, TiN, Ru, Mo, Rh or Ir."}], "members": [{"member": "Ag on sites of Ta", "r²SCAN": 13.1, "PBEsol": 13.3, "LDA": 13.6}, {"member": "Al on sites of Ta", "r²SCAN": 15.8, "PBEsol": 15.8, "LDA": 15.8}, {"member": "Ar on sites of Ta", "note": "In the relaxation up to 6 of a cell's atoms on sites moved by over 0.6 Å, so many of its defects may have changed their form, and the name says only how they began.", "r²SCAN": 23.6, "PBEsol": 22.5, "LDA": 22.0}, {"member": "B between the sites", "r²SCAN": 17.4, "PBEsol": 17.0, "LDA": 17.0}, {"member": "Br on sites of Ta", "r²SCAN": 23.0, "PBEsol": 21.7, "LDA": 21.2}, {"member": "C between the sites", "r²SCAN": 15.6, "PBEsol": 15.2, "LDA": 15.1}, {"member": "Cu on sites of Ta", "r²SCAN": 13.5, "PBEsol": 13.6, "LDA": 13.7}, {"member": "F between the sites", "r²SCAN": 16.9, "PBEsol": 16.9, "LDA": 17.0}, {"member": "Ga on sites of Ta", "r²SCAN": 16.5, "PBEsol": 16.4, "LDA": 16.4}, {"member": "Ge on sites of Ta", "r²SCAN": 17.0, "PBEsol": 16.9, "LDA": 17.0}, {"member": "H between the sites", "r²SCAN": 2.3, "PBEsol": 2.3, "LDA": 2.2}, {"member": "Hf on sites of Ta", "r²SCAN": 3.0, "PBEsol": 2.9, "LDA": 2.7}, {"member": "I on sites of Ta", "r²SCAN": 22.0, "PBEsol": 21.0, "LDA": 20.8}, {"member": "In on sites of Ta", "r²SCAN": 19.8, "PBEsol": 19.1, "LDA": 19.1}, {"member": "Ir on sites of Ta", "r²SCAN": 6.3, "PBEsol": 6.5, "LDA": 6.7}, {"member": "Mg on sites of Ta", "r²SCAN": 15.7, "PBEsol": 15.9, "LDA": 16.1}, {"member": "Mo on sites of Ta", "note": "Spin–orbit coupling, which these values lack, raised the resistivity of a lone defect of their sort by 17% in our other runs.", "r²SCAN": 2.5, "PBEsol": 2.6, "LDA": 2.5}, {"member": "N between the sites", "r²SCAN": 14.1, "PBEsol": 13.8, "LDA": 13.8}, {"member": "Ni on sites of Ta", "r²SCAN": 11.1, "PBEsol": 11.3, "LDA": 11.5}, {"member": "O between the sites", "r²SCAN": 13.8, "PBEsol": 13.7, "LDA": 13.8}, {"member": "P on sites of Ta", "r²SCAN": 20.2, "PBEsol": 19.8, "LDA": 19.8}, {"member": "Pd on sites of Ta", "r²SCAN": 9.5, "PBEsol": 9.8, "LDA": 10.1}, {"member": "Re on sites of Ta", "r²SCAN": 3.5, "PBEsol": 3.6, "LDA": 3.7}, {"member": "Rh on sites of Ta", "r²SCAN": 6.8, "PBEsol": 7.2, "LDA": 7.4}, {"member": "Ru on sites of Ta", "r²SCAN": 5.2, "PBEsol": 5.5, "LDA": 5.6}, {"member": "Sb on sites of Ta", "r²SCAN": 20.7, "PBEsol": 20.1, "LDA": 20.0}, {"member": "Si on sites of Ta", "r²SCAN": 15.5, "PBEsol": 15.6, "LDA": 15.6}, {"member": "Sn on sites of Ta", "r²SCAN": 20.5, "PBEsol": 19.9, "LDA": 19.7}, {"member": "Zn on sites of Ta", "r²SCAN": 15.3, "PBEsol": 15.4, "LDA": 15.4}, {"member": "Zr on sites of Ta", "note": "Spin–orbit coupling, which these values lack, raised the resistivity of a lone defect of their sort by 19% in our other runs.", "r²SCAN": 3.0, "PBEsol": 2.7, "LDA": 2.6}], "agreement": {"margin": 2.0, "all methods": {"on_each_member's_sign": {"agree": 30, "disagree": 0}, "on_each_pair's_order": {"agree": 344, "disagree": 0, "too_close_to_tell": 91}}, "PBEsol against r²SCAN": {"on_each_member's_sign": {"agree": 30, "disagree": 0}, "on_each_pair's_order": {"agree": 347, "disagree": 0, "too_close_to_tell": 88}, "mean_difference": -0.173, "mean_absolute_difference_as_percent_of_the_mean_size": 2.4, "mean_absolute_difference_in_changes_between_members_as_percent_of_their_mean_size": 6.3}, "LDA against r²SCAN": {"on_each_member's_sign": {"agree": 30, "disagree": 0}, "on_each_pair's_order": {"agree": 344, "disagree": 0, "too_close_to_tell": 91}, "mean_difference": -0.177, "mean_absolute_difference_as_percent_of_the_mean_size": 3.3, "mean_absolute_difference_in_changes_between_members_as_percent_of_their_mean_size": 8.7}}}]}